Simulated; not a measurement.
{"formula": "Ta2NbW3Mo6", "space_group": "Immm", "property": "electric field gradients and quadrupole couplings", "method": {"name": "r²SCAN", "program": "dft", "known_error": "In our tests on 74 crystals, 83 quadrupole couplings of various elements lay typically 10% from the measured ones, and within 25% four times in five, though small ones can be far off."}, "notes": ["The gradients are for atoms at rest. Vzz is the tensor's principal value of largest size. A coupling is the size of eQVzz/h, for the isotope's tabulated quadrupole moment Q (Stone, IAEA, INDC(NDS)-0833, 2021). A site's number counts its element's sites in the structure's order.", "Spin–orbit coupling is left out, which can move the gradients at and beside Ta and W. In our tests it moved some heavy elements' by next to nothing, and Bi's in Bi₂Se₃ by over half.", "We haven't compared a gradient at W1 and W2 with measurement, so the known error doesn't cover it."], "caution": "Some of these results are doubtful; see the notes after them.", "structure": {"cell": {"a": 4.505, "b": 6.377, "c": 13.514}, "sites": [["Ta", "4i", 0, 0, 0.3335], ["Nb", "2a", 0, 0, 0], ["W", "2d", 0.5, 0, 0.5], ["W", "4j", 0.5, 0, 0.1675], ["Mo", "4h", 0, 0.2506, 0.5], ["Mo", "8l", 0, 0.2497, 0.1665]], "relaxed_in": "r²SCAN", "starting_structure": "a calculated one from the Alexandria database"}, "values": {"sites": {"Ta": {"Vzz_1e21_V_per_m2": -0.27, "asymmetry": 0.07, "isotope": "181Ta", "quadrupole_coupling_size_MHz": 20.9, "highest_NQR_line_MHz": 4.48}, "Nb": {"Vzz_1e21_V_per_m2": 0.26, "asymmetry": 0.02, "Vzz_axis": "along b", "isotope": "93Nb", "quadrupole_coupling_size_MHz": 2.04, "highest_NQR_line_MHz": 0.341}, "W1": {"Vzz_1e21_V_per_m2": 0.17, "asymmetry": 0.23}, "W2": {"Vzz_1e21_V_per_m2": 0.25, "asymmetry": 0.49}, "Mo1": {"Vzz_1e21_V_per_m2": -0.77, "asymmetry": 0.88, "isotope": "95Mo", "quadrupole_coupling_size_MHz": 0.411, "highest_NQR_line_MHz": 0.111}, "Mo2": {"Vzz_1e21_V_per_m2": 0.7, "asymmetry": 0.04, "isotope": "95Mo", "quadrupole_coupling_size_MHz": 0.37, "highest_NQR_line_MHz": 0.111}}}, "ground_state": {"method": "r²SCAN", "program": "dft", "energy_above_hull_meV_per_atom": 3, "magnetic_order": "none"}, "notes_on_the_results": {"notes": ["At Nb, a coarser mesh of k-points changes the gradient by 16%.", "By Löwdin's projections, Nb's d orbitals hold 4.30 electrons, and dxy + dx²−y² − (dxz + dyz)/2 − dz² is 0.00, with z along the axis of Vzz. These counts move charge from anions to cations, so they compare only between sites with like neighbours, and to about 0.03 electron. A positive imbalance makes Vzz more positive, but uneven p orbitals, which aren't counted, often outweigh it.", "At Ta, W1, W2, Mo1 and Mo2, a coarser mesh of k-points may change the gradient by up to a quarter, or by 0.04 × 10²¹ V/m² where it is small.", "Where the asymmetry is near 1, Vzz's sign and axis say little."]}, "run_times": {"this_property": ["r²SCAN single point with electric field gradients, 2 runs (12 atoms): 9 s (480 k-points) and 14 s (960 k-points) on 16 vCPUs (AMD EPYC).", "r²SCAN single point (12 atoms, 480 k-points): 14 s on 16 vCPUs (AMD EPYC).", "Together these used 9.9 vCPU-minutes."]}}